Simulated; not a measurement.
{"material": "amorphous Ta₀.₆Si₀.₄O₂.₃ on Si₃Ge", "family": "amorphous insulators on silicon, germanium and other cubic channels", "design": {"channel": "Si3Ge", "host": "Ta", "guest": "Si", "share": 0.4, "nitrogen": 0}, "what": "one periodic stack of amorphous Ta₀.₆Si₀.₄O₂.₃ and Si₃Ge(001), with two interfaces", "formula": "Ta22Ge24O101Si79", "method": "A stack is periodic, with two abrupt interfaces on Si₃Ge(001), and has no native oxide, interlayer, hydrogen or fixed charge. The insulator has just enough extra anions to take the electrons of the faces' cut bonds. The channel is an unstrained, ordered cell of eight atoms, and not a random alloy. The insulator was melted and quenched between the faces by the learned potential PET-MAD, with every mass set to 25 u, under restraints that keep the channel whole, its back bonds free of anions, the anions apart and the film unpolarised. Then r²SCAN relaxed it for up to about eight steps at one k-point, with the channel's inner planes held, and lined up the two sides by the potentials at their atoms. The insulator's edges are medians over 6 cells of the glass alone, which PET-MAD quenched and r²SCAN relaxed. They are from PBE0 with 1/ε∞ of exact exchange, in one snapshot of PET-MAD's zero-point and 300 K vibrations. The channel's edges are HSE06's at r²SCAN's lattice, with the valence edge raised as spin–orbit coupling raises r²SCAN's. The code is our DFT code, but for the channel's lattice and spin–orbit shift and the glass's ε∞, which are VASP's.", "check_against_measurements": {"summary": "This method failed its check, against internal photoemission from one group on 12 channels and photoemission from seven groups on silicon. Between channels, a change in the insulator's conduction edge over the channel's valence edge was 0.68 eV off (root mean square), where 0.5 was allowed and predicting no change gives 0.70. A change of insulator was 0.69 eV off for electrons, against 0.64, and 0.87 for holes, against 0.92. Without silica, both were about twice as far off as predicting no change. Against internal photoemission, the conduction edges of insulators other than silica lay 0.5 eV too low on silicon, on average, and 0.5 eV too high on germanium. Barriers for holes were 0.7 eV too high on average, and Al₂O₃'s and HfO₂'s on silicon 0.9 to 2.3 eV too high. Nine of the alloy channels weren't compared, SiGe among them. The channel's gap, which the barrier for electrons subtracts, is unchecked, as are the density, the permittivity and the bonds.", "properties": {}}, "caveats": ["The potential feels no long-range field, and it sets where the ions near the interface end up, and so the interface's dipole. Melting eight pairs again in r²SCAN moved their mean barriers by up to 0.7 eV, and the standard errors leave that out.", "A stack has a gap if r²SCAN gives it over 0.3 eV at its one k-point. The others are averaged in, and the mean is unsound if they are the majority.", "By our own rule, a cell is partly crystallised if its cations' strongest Bragg peak is over half a perfect crystal's. Glassy ones have 0.15 to 0.4 of it, and some lie between.", "The hybrid's gaps of these glasses can miss those of real films by about 2 eV either way. Silica's is 9.9 eV against a measured 8.9 (Afanas'ev and Stesmans, 2000)."], "against_photoemission": "This very pair wasn't compared. In the check's Ta₂O₅ on Si, the barrier for holes is 0.53 eV above one group's measured value. This design may miss by another amount.", "this_stack": {"electron_barrier_ev": 1.354, "hole_barrier_ev": 4.109, "r2scan_gap_at_one_k_point_ev": 0.918}, "mean_of_all_stacks": {"electron_barrier_ev": 1.189, "hole_barrier_ev": 4.275, "percent_with_a_gap": 100.0}, "partly_crystallised": false, "strongest_bragg_peak_of_the_cations": 0.305, "mean_atom_of_the_channel_faces": {"bonds_to_insulator_anions": 2.0, "bonds_to_insulator_cations": 0.0, "bonds_along_the_face": 0.0, "share_with_under_four_bonds": 0.0}, "largest_force_left_ev_angstrom": 0.07, "quench_ps": 13.8, "structure_from_learned_potential": {"lattice_angstrom": [[10.99, 0.0, 0.0], [0.0, 10.99, 0.0], [0.0, 0.0, 33.251]], "sites_fractional": [["Si", 0.0283, 0.0208, 0.4195], ["Si", 0.2166, 0.243, 0.4179], ["Si", 0.982, 0.4743, 0.4139], ["Si", 0.2857, 0.776, 0.4054], ["Si", 0.4767, 0.9847, 0.4149], ["Si", 0.7704, 0.2789, 0.415], ["Si", 0.5122, 0.5376, 0.4111], ["Si", 0.7309, 0.724, 0.4141], ["Ge", 0.1166, 0.369, 0.3702], ["Si", 0.3704, 0.1349, 0.3771], ["Ge", 0.1254, 0.8826, 0.3732], ["Si", 0.388, 0.6381, 0.3647], ["Ge", 0.6209, 0.3795, 0.3748], ["Si", 0.881, 0.1286, 0.3773], ["Ge", 0.6253, 0.8765, 0.3752], ["Si", 0.8773, 0.6234, 0.3739], ["Si", 0.995, 0.2444, 0.3298], ["Ge", 0.2537, 0.0075, 0.3312], ["Si", 0.0005, 0.7506, 0.3323], ["Ge", 0.2508, 0.5014, 0.3306], ["Si", 0.4979, 0.2508, 0.333], ["Ge", 0.7547, 0.004, 0.3335], ["Si", 0.511, 0.7603, 0.3273], ["Ge", 0.751, 0.501, 0.3309], ["Si", 0.1236, 0.1264, 0.2892], ["Si", 0.3764, 0.3736, 0.2892], ["Si", 0.1236, 0.6264, 0.2892], ["Si", 0.3764, 0.8736, 0.2892], ["Si", 0.6236, 0.1264, 0.2892], ["Si", 0.8764, 0.3736, 0.2892], ["Si", 0.6236, 0.6264, 0.2892], ["Si", 0.8764, 0.8736, 0.2892], ["Si", 0.9986, 0.0014, 0.2488], ["Si", 0.2514, 0.2486, 0.2488], ["Si", 0.9986, 0.5014, 0.2488], ["Si", 0.2514, 0.7486, 0.2488], ["Si", 0.4986, 0.0014, 0.2488], ["Si", 0.7514, 0.2486, 0.2488], ["Si", 0.4986, 0.5014, 0.2488], ["Si", 0.7514, 0.7486, 0.2488], ["Ge", 0.1236, 0.3736, 0.2075], ["Si", 0.3764, 0.1264, 0.2075], ["Ge", 0.1236, 0.8736, 0.2075], ["Si", 0.3764, 0.6264, 0.2075], ["Ge", 0.6236, 0.3736, 0.2075], ["Si", 0.8764, 0.1264, 0.2075], ["Ge", 0.6236, 0.8736, 0.2075], ["Si", 0.8764, 0.6264, 0.2075], ["Si", 0.9986, 0.2486, 0.1653], ["Ge", 0.2514, 0.0014, 0.1653], ["Si", 0.9986, 0.7486, 0.1653], ["Ge", 0.2514, 0.5014, 0.1653], ["Si", 0.4986, 0.2486, 0.1653], ["Ge", 0.7514, 0.0014, 0.1653], ["Si", 0.4986, 0.7486, 0.1653], ["Ge", 0.7514, 0.5014, 0.1653], ["Si", 0.1236, 0.1264, 0.1239], ["Si", 0.3764, 0.3736, 0.1239], ["Si", 0.1236, 0.6264, 0.1239], ["Si", 0.3764, 0.8736, 0.1239], ["Si", 0.6236, 0.1264, 0.1239], ["Si", 0.8764, 0.3736, 0.1239], ["Si", 0.6236, 0.6264, 0.1239], ["Si", 0.8764, 0.8736, 0.1239], ["Si", 0.9938, 0.0047, 0.0828], ["Si", 0.2527, 0.2461, 0.0837], ["Si", 0.0032, 0.4984, 0.0851], ["Si", 0.2494, 0.7497, 0.0839], ["Si", 0.5056, 0.9943, 0.0851], ["Si", 0.741, 0.2564, 0.0818], ["Si", 0.5033, 0.4972, 0.082], ["Si", 0.7511, 0.7485, 0.0828], ["Ge", 0.127, 0.3721, 0.0434], ["Si", 0.3797, 0.1155, 0.0465], ["Ge", 0.1187, 0.8746, 0.043], ["Si", 0.3804, 0.6268, 0.0442], ["Ge", 0.6061, 0.3658, 0.0332], ["Si", 0.8669, 0.132, 0.0426], ["Ge", 0.624, 0.8708, 0.0404], ["Si", 0.878, 0.6199, 0.045], ["Si", 0.9898, 0.2593, 0.0041], ["Ge", 0.2814, 0.9662, 0.0039], ["Si", 0.0144, 0.7289, 0.0046], ["Ge", 0.2381, 0.5215, 0.0018], ["Si", 0.4735, 0.2136, 0.9934], ["Ge", 0.7123, 0.0358, 0.999], ["Si", 0.4857, 0.7551, 0.0008], ["Ge", 0.7871, 0.4704, 0.9992], ["O", 0.8371, 0.41, 0.549], ["Ta", 0.2467, 0.5224, 0.4637], ["O", 0.6704, 0.7668, 0.7825], ["O", 0.9377, 0.6241, 0.716], ["O", 0.5098, 0.7486, 0.8882], ["O", 0.0783, 0.1844, 0.9753], ["O", 0.9567, 0.7644, 0.9606], ["O", 0.27, 0.5173, 0.9494], ["Ta", 0.3728, 0.8085, 0.6816], ["O", 0.5091, 0.1597, 0.8284], ["O", 0.7599, 0.6797, 0.6631], ["Ta", 0.0051, 0.4971, 0.75], ["O", 0.2638, 0.5996, 0.5139], ["O", 0.3627, 0.2445, 0.9642], ["O", 0.0061, 0.6871, 0.6425], ["Ta", 0.2001, 0.1697, 0.9318], ["O", 0.3612, 0.4828, 0.6852], ["Ta", 0.871, 0.217, 0.753], ["O", 0.2396, 0.6766, 0.4384], ["O", 0.1565, 0.5481, 0.7788], ["O", 0.8978, 0.5589, 0.7902], ["O", 0.4967, 0.8887, 0.8224], ["O", 0.003, 0.5561, 0.5757], ["O", 0.3983, 0.8348, 0.554], ["O", 0.2474, 0.0219, 0.9567], ["Si", 0.612, 0.4675, 0.8594], ["O", 0.0425, 0.5531, 0.9193], ["O", 0.2797, 0.2157, 0.5418], ["O", 0.3281, 0.1548, 0.8886], ["Ta", 0.8101, 0.0399, 0.5579], ["O", 0.681, 0.0233, 0.799], ["Si", 0.643, 0.8865, 0.8093], ["O", 0.7225, 0.0503, 0.5059], ["O", 0.3858, 0.8525, 0.9857], ["O", 0.223, 0.5126, 0.8707], ["O", 0.4148, 0.5088, 0.4473], ["O", 0.0397, 0.9607, 0.825], ["O", 0.4655, 0.092, 0.5814], ["O", 0.306, 0.7132, 0.7251], ["O", 0.333, 0.8991, 0.87], ["O", 0.7316, 0.7593, 0.9192], ["O", 0.3592, 0.6791, 0.8296], ["O", 0.993, 0.1144, 0.5371], ["O", 0.1218, 0.6335, 0.9972], ["O", 0.0206, 0.3139, 0.7683], ["O", 0.8041, 0.7744, 0.453], ["O", 0.3758, 0.8781, 0.4272], ["O", 0.6823, 0.5592, 0.8291], ["O", 0.8436, 0.095, 0.8624], ["Ta", 0.2754, 0.5464, 0.7305], ["Si", 0.1449, 0.0035, 0.7159], ["O", 0.4674, 0.4543, 0.8467], ["O", 0.0426, 0.1796, 0.8331], ["Si", 0.872, 0.555, 0.5539], ["O", 0.747, 0.1993, 0.5642], ["O", 0.8817, 0.8888, 0.5353], ["Si", 0.0881, 0.6184, 0.6089], ["O", 0.192, 0.5208, 0.6209], ["O", 0.2714, 0.0814, 0.8093], ["Ta", 0.931, 0.7991, 0.4923], ["Ta", 0.771, 0.9399, 0.898], ["O", 0.9835, 0.9388, 0.4572], ["O", 0.1288, 0.4764, 0.7085], ["Si", 0.6024, 0.6797, 0.9182], ["O", 0.2665, 0.9429, 0.6962], ["Ta", 0.6783, 0.1623, 0.8394], ["Si", 0.9935, 0.0506, 0.862], ["O", 0.7577, 0.5986, 0.5809], ["O", 0.5867, 0.7509, 0.607], ["O", 0.1268, 0.1295, 0.4331], ["O", 0.9198, 0.0566, 0.7647], ["Ta", 0.3217, 0.505, 0.824], ["Ta", 0.5826, 0.5877, 0.5685], ["O", 0.5821, 0.6491, 0.5206], ["Ta", 0.3835, 0.057, 0.849], ["O", 0.4443, 0.9269, 0.64], ["O", 0.2043, 0.9472, 0.5356], ["Si", 0.7326, 0.3403, 0.575], ["O", 0.591, 0.1319, 0.9794], ["O", 0.727, 0.8426, 0.848], ["Ta", 0.4423, 0.2427, 0.5606], ["Si", 0.1724, 0.4781, 0.9148], ["O", 0.0722, 0.5139, 0.4512], ["Si", 0.6158, 0.6817, 0.6523], ["O", 0.0868, 0.9048, 0.7468], ["O", 0.7703, 0.9867, 0.9526], ["O", 0.7377, 0.3346, 0.6245], ["O", 0.9363, 0.9242, 0.891], ["O", 0.874, 0.3866, 0.7221], ["O", 0.5362, 0.0441, 0.4553], ["Ta", 0.5091, 0.9098, 0.5903], ["O", 0.6232, 0.6267, 0.4262], ["O", 0.8948, 0.3555, 0.9841], ["Ta", 0.8021, 0.6832, 0.814], ["O", 0.9038, 0.8071, 0.7878], ["O", 0.3928, 0.3486, 0.6044], ["O", 0.5409, 0.7558, 0.6866], ["Ta", 0.1507, 0.0963, 0.552], ["O", 0.3872, 0.4959, 0.769], ["O", 0.5951, 0.3938, 0.5632], ["O", 0.9842, 0.2355, 0.6448], ["O", 0.6984, 0.2262, 0.454], ["O", 0.9004, 0.4854, 0.653], ["O", 0.7602, 0.2465, 0.7918], ["Ta", 0.1555, 0.2093, 0.7941], ["Si", 0.6237, 0.1321, 0.4826], ["O", 0.8836, 0.6658, 0.8655], ["O", 0.0475, 0.0263, 0.6785], ["O", 0.8007, 0.1895, 0.7008], ["O", 0.2494, 0.3392, 0.8099], ["O", 0.1538, 0.3342, 0.9174], ["O", 0.5308, 0.2105, 0.5117], ["O", 0.8889, 0.6397, 0.5142], ["Si", 0.9846, 0.9267, 0.7816], ["O", 0.134, 0.0877, 0.6075], ["Si", 0.4194, 0.7918, 0.8529], ["O", 0.6727, 0.9621, 0.5806], ["O", 0.614, 0.54, 0.9027], ["O", 0.1608, 0.7299, 0.5845], ["Si", 0.8972, 0.6249, 0.6696], ["O", 0.5526, 0.5528, 0.6395], ["Ta", 0.2382, 0.7637, 0.5376], ["O", 0.0893, 0.0911, 0.8977], ["O", 0.549, 0.6816, 0.9638], ["O", 0.803, 0.5471, 0.9509], ["Ta", 0.9023, 0.6497, 0.9216], ["Ta", 0.8549, 0.3245, 0.666], ["O", 0.6659, 0.3286, 0.8611], ["O", 0.8743, 0.3795, 0.4289], ["O", 0.1638, 0.132, 0.7399], ["O", 0.2451, 0.3409, 0.4541], ["Si", 0.0114, 0.0896, 0.6368], ["O", 0.4085, 0.5826, 0.5778], ["O", 0.1005, 0.7694, 0.5027], ["O", 0.901, 0.0375, 0.6097], ["O", 0.3286, 0.7008, 0.644], ["Ta", 0.365, 0.5084, 0.6284], ["O", 0.6352, 0.0464, 0.8822]]}, "structure_after_r2scan": {"lattice_angstrom": [[10.99, 0.0, 0.0], [0.0, 10.99, 0.0], [0.0, 0.0, 33.251]], "sites_fractional": [["Si", 0.0293, 0.0219, 0.4182], ["Si", 0.2173, 0.2411, 0.4171], ["Si", 0.9817, 0.4733, 0.413], ["Si", 0.2874, 0.775, 0.4049], ["Si", 0.4759, 0.9828, 0.4136], ["Si", 0.7725, 0.2789, 0.4139], ["Si", 0.513, 0.538, 0.4103], ["Si", 0.7292, 0.7232, 0.4129], ["Ge", 0.1172, 0.3686, 0.3699], ["Si", 0.371, 0.1344, 0.377], ["Ge", 0.1253, 0.8802, 0.3735], ["Si", 0.3888, 0.6381, 0.3643], ["Ge", 0.6203, 0.3787, 0.3749], ["Si", 0.8817, 0.1286, 0.3769], ["Ge", 0.6251, 0.8761, 0.3746], ["Si", 0.8777, 0.6238, 0.3741], ["Si", 0.9954, 0.2442, 0.3293], ["Ge", 0.2537, 0.0068, 0.3311], ["Si", 0.9999, 0.7502, 0.3319], ["Ge", 0.2515, 0.5017, 0.3304], ["Si", 0.4979, 0.25, 0.3325], ["Ge", 0.7551, 0.0043, 0.3327], ["Si", 0.5111, 0.7601, 0.3267], ["Ge", 0.751, 0.5012, 0.3308], ["Si", 0.1236, 0.1264, 0.2892], ["Si", 0.3764, 0.3736, 0.2892], ["Si", 0.1236, 0.6264, 0.2892], ["Si", 0.3764, 0.8736, 0.2892], ["Si", 0.6236, 0.1264, 0.2892], ["Si", 0.8764, 0.3736, 0.2892], ["Si", 0.6236, 0.6264, 0.2892], ["Si", 0.8764, 0.8736, 0.2892], ["Si", 0.9986, 0.0014, 0.2488], ["Si", 0.2514, 0.2486, 0.2488], ["Si", 0.9986, 0.5014, 0.2488], ["Si", 0.2514, 0.7486, 0.2488], ["Si", 0.4986, 0.0014, 0.2488], ["Si", 0.7514, 0.2486, 0.2488], ["Si", 0.4986, 0.5014, 0.2488], ["Si", 0.7514, 0.7486, 0.2488], ["Ge", 0.1236, 0.3736, 0.2075], ["Si", 0.3764, 0.1264, 0.2075], ["Ge", 0.1236, 0.8736, 0.2075], ["Si", 0.3764, 0.6264, 0.2075], ["Ge", 0.6236, 0.3736, 0.2075], ["Si", 0.8764, 0.1264, 0.2075], ["Ge", 0.6236, 0.8736, 0.2075], ["Si", 0.8764, 0.6264, 0.2075], ["Si", 0.9986, 0.2486, 0.1653], ["Ge", 0.2514, 0.0014, 0.1653], ["Si", 0.9986, 0.7486, 0.1653], ["Ge", 0.2514, 0.5014, 0.1653], ["Si", 0.4986, 0.2486, 0.1653], ["Ge", 0.7514, 0.0014, 0.1653], ["Si", 0.4986, 0.7486, 0.1653], ["Ge", 0.7514, 0.5014, 0.1653], ["Si", 0.1236, 0.1264, 0.1239], ["Si", 0.3764, 0.3736, 0.1239], ["Si", 0.1236, 0.6264, 0.1239], ["Si", 0.3764, 0.8736, 0.1239], ["Si", 0.6236, 0.1264, 0.1239], ["Si", 0.8764, 0.3736, 0.1239], ["Si", 0.6236, 0.6264, 0.1239], ["Si", 0.8764, 0.8736, 0.1239], ["Si", 0.9934, 0.0041, 0.0828], ["Si", 0.2517, 0.2465, 0.0839], ["Si", 0.0037, 0.4982, 0.0849], ["Si", 0.2482, 0.7497, 0.0835], ["Si", 0.5055, 0.9936, 0.0848], ["Si", 0.7411, 0.255, 0.0812], ["Si", 0.5028, 0.4969, 0.0817], ["Si", 0.7507, 0.7487, 0.0828], ["Ge", 0.1262, 0.3708, 0.0426], ["Si", 0.3766, 0.114, 0.0469], ["Ge", 0.1155, 0.8741, 0.0421], ["Si", 0.3788, 0.6252, 0.0438], ["Ge", 0.604, 0.3652, 0.0324], ["Si", 0.8658, 0.1291, 0.0418], ["Ge", 0.6229, 0.8682, 0.0393], ["Si", 0.8765, 0.6194, 0.0449], ["Si", 0.9866, 0.2592, 0.004], ["Ge", 0.2795, 0.9654, 0.0046], ["Si", 0.0128, 0.7254, 0.0046], ["Ge", 0.2364, 0.5212, 0.0016], ["Si", 0.4717, 0.2112, 0.9945], ["Ge", 0.7099, 0.0339, 0.9988], ["Si", 0.4818, 0.7538, 0.0003], ["Ge", 0.7848, 0.4701, 0.0004], ["O", 0.8404, 0.4093, 0.5462], ["Ta", 0.2469, 0.5201, 0.4626], ["O", 0.6712, 0.7634, 0.7812], ["O", 0.9353, 0.6218, 0.7136], ["O", 0.5058, 0.7436, 0.8859], ["O", 0.0742, 0.1893, 0.9731], ["O", 0.9533, 0.7589, 0.9601], ["O", 0.2668, 0.5141, 0.9488], ["Ta", 0.3751, 0.8084, 0.6793], ["O", 0.5066, 0.1569, 0.8262], ["O", 0.7615, 0.6807, 0.66], ["Ta", 0.0059, 0.4956, 0.7477], ["O", 0.2627, 0.5958, 0.5137], ["O", 0.3606, 0.2397, 0.9644], ["O", 0.0082, 0.6831, 0.6403], ["Ta", 0.1991, 0.1679, 0.9317], ["O", 0.3636, 0.4773, 0.6829], ["Ta", 0.8687, 0.2175, 0.751], ["O", 0.2418, 0.6755, 0.4384], ["O", 0.1594, 0.5461, 0.7769], ["O", 0.9012, 0.5577, 0.7885], ["O", 0.4967, 0.8843, 0.8207], ["O", 0.0045, 0.5547, 0.5732], ["O", 0.3985, 0.835, 0.5511], ["O", 0.2408, 0.02, 0.9572], ["Si", 0.6091, 0.4657, 0.8577], ["O", 0.0391, 0.5473, 0.9188], ["O", 0.2783, 0.2165, 0.539], ["O", 0.3311, 0.1481, 0.8891], ["Ta", 0.8112, 0.039, 0.5553], ["O", 0.6803, 0.0199, 0.7976], ["Si", 0.6432, 0.8827, 0.808], ["O", 0.7236, 0.047, 0.5039], ["O", 0.3837, 0.8532, 0.9853], ["O", 0.2228, 0.5147, 0.8697], ["O", 0.4155, 0.5058, 0.4465], ["O", 0.0371, 0.9627, 0.8231], ["O", 0.4634, 0.0914, 0.5789], ["O", 0.3145, 0.7108, 0.7236], ["O", 0.3298, 0.8945, 0.8676], ["O", 0.7267, 0.7578, 0.9182], ["O", 0.3567, 0.6778, 0.826], ["O", 0.9878, 0.1127, 0.5355], ["O", 0.1227, 0.6346, 0.9957], ["O", 0.0193, 0.3134, 0.7669], ["O", 0.7987, 0.779, 0.4523], ["O", 0.3754, 0.8775, 0.4274], ["O", 0.6821, 0.5556, 0.8274], ["O", 0.8397, 0.0942, 0.8616], ["Ta", 0.2796, 0.5447, 0.7282], ["Si", 0.1447, 0.0025, 0.714], ["O", 0.4645, 0.4548, 0.8446], ["O", 0.0374, 0.1806, 0.8321], ["Si", 0.8744, 0.5545, 0.5505], ["O", 0.747, 0.1992, 0.5607], ["O", 0.881, 0.885, 0.5345], ["Si", 0.0906, 0.617, 0.606], ["O", 0.1949, 0.5195, 0.6183], ["O", 0.2679, 0.0809, 0.8097], ["Ta", 0.9289, 0.8008, 0.4898], ["Ta", 0.7684, 0.9382, 0.8971], ["O", 0.9828, 0.941, 0.4566], ["O", 0.1298, 0.4808, 0.7062], ["Si", 0.5983, 0.6778, 0.9169], ["O", 0.2669, 0.9412, 0.6952], ["Ta", 0.675, 0.1597, 0.8377], ["Si", 0.9911, 0.0505, 0.8611], ["O", 0.7602, 0.5985, 0.5778], ["O", 0.5882, 0.7506, 0.6041], ["O", 0.128, 0.1282, 0.4337], ["O", 0.9173, 0.0565, 0.7627], ["Ta", 0.3171, 0.5039, 0.8221], ["Ta", 0.5855, 0.5898, 0.5649], ["O", 0.583, 0.6515, 0.5173], ["Ta", 0.3829, 0.0535, 0.8486], ["O", 0.4429, 0.9253, 0.6369], ["O", 0.2015, 0.9468, 0.5349], ["Si", 0.7334, 0.3405, 0.5713], ["O", 0.5872, 0.128, 0.9794], ["O", 0.7261, 0.839, 0.8467], ["Ta", 0.4402, 0.2405, 0.5572], ["Si", 0.1711, 0.4761, 0.9137], ["O", 0.0728, 0.5126, 0.4503], ["Si", 0.6172, 0.6829, 0.6492], ["O", 0.0839, 0.9042, 0.7448], ["O", 0.7656, 0.9876, 0.951], ["O", 0.7373, 0.3329, 0.6209], ["O", 0.9344, 0.9248, 0.8898], ["O", 0.8785, 0.3843, 0.7195], ["O", 0.5378, 0.0414, 0.4539], ["Ta", 0.5087, 0.9102, 0.5872], ["O", 0.6235, 0.6257, 0.4267], ["O", 0.8911, 0.3557, 0.9844], ["Ta", 0.8025, 0.68, 0.8131], ["O", 0.9034, 0.8062, 0.7866], ["O", 0.397, 0.3474, 0.602], ["O", 0.5435, 0.7581, 0.6837], ["Ta", 0.1479, 0.0972, 0.5487], ["O", 0.3861, 0.4885, 0.767], ["O", 0.5986, 0.398, 0.5595], ["O", 0.984, 0.2354, 0.6436], ["O", 0.7009, 0.2254, 0.4531], ["O", 0.8964, 0.4836, 0.6505], ["O", 0.7567, 0.2448, 0.7895], ["Ta", 0.1525, 0.2064, 0.7935], ["Si", 0.6255, 0.1298, 0.4803], ["O", 0.8807, 0.6635, 0.8647], ["O", 0.0499, 0.0265, 0.676], ["O", 0.7934, 0.1934, 0.6992], ["O", 0.2449, 0.3372, 0.8094], ["O", 0.1567, 0.3316, 0.9145], ["O", 0.5324, 0.2078, 0.5097], ["O", 0.8904, 0.6382, 0.511], ["Si", 0.9823, 0.9265, 0.7798], ["O", 0.1336, 0.0906, 0.6044], ["Si", 0.4173, 0.7884, 0.8504], ["O", 0.6724, 0.9636, 0.579], ["O", 0.612, 0.5378, 0.9011], ["O", 0.1629, 0.7293, 0.5823], ["Si", 0.8973, 0.6227, 0.6669], ["O", 0.5534, 0.5532, 0.6381], ["Ta", 0.2372, 0.7611, 0.5345], ["O", 0.0897, 0.09, 0.896], ["O", 0.5426, 0.6811, 0.9622], ["O", 0.7984, 0.5455, 0.9509], ["Ta", 0.8991, 0.6448, 0.9213], ["Ta", 0.8513, 0.3222, 0.6631], ["O", 0.6617, 0.3261, 0.8594], ["O", 0.8743, 0.3796, 0.4292], ["O", 0.1633, 0.1294, 0.7389], ["O", 0.2459, 0.3384, 0.4538], ["Si", 0.0126, 0.0901, 0.6343], ["O", 0.413, 0.5831, 0.5764], ["O", 0.1003, 0.7684, 0.5006], ["O", 0.9002, 0.0377, 0.6082], ["O", 0.3298, 0.6984, 0.6428], ["Ta", 0.3682, 0.5053, 0.6261], ["O", 0.6315, 0.0434, 0.8801]]}, "definitions": "The barrier for holes is the channel's valence edge less the insulator's, and that for electrons is the insulator's conduction edge less the channel's. By our own rule, the glass's valence edge passes over one filled level for every 20 anions, which in oxides usually puts it 0.2 to 0.7 eV under the highest, and with nitrogen can put it further. Its conduction edge passes over up to as many empty levels that are spread over fewer than ten atoms.", "run_times": ["r²SCAN and HSE06 on the channel's crystal in our DFT code (8 atoms): 120 s on 16 vCPUs (Intel Xeon).", "melt, quench and vibrations of the glass with PET-MAD, 6 runs (99 atoms): 1,942 to 2,043 s each on 4 vCPUs (AMD EPYC).", "r²SCAN relaxation of the glass in our DFT code, 6 runs (99 atoms): 217 to 488 s each on 16 vCPUs (AMD EPYC, Intel Xeon).", "levels of the glass in our DFT code, once with HSE06 and twice with dielectric-dependent PBE0, 6 runs (99 atoms): 219 to 528 s each on 16 vCPUs (AMD EPYC, Intel Xeon).", "melt and quench of the insulator on the channel with PET-MAD, 10 runs (226 atoms): 514 to 2,486 s each on 16 vCPUs (AMD EPYC, Intel Xeon).", "r²SCAN relaxation of the stack in our DFT code, 10 runs (226 atoms): 170 to 491 s each on 16 vCPUs (AMD EPYC, Intel Xeon)."]}